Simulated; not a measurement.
{"formula": "SrCoF6", "space_group": "R-3", "property": "relaxed structure and formation energy", "method": {"name": "r²SCAN+U (U = 2.3 eV on Co)", "program": "dft", "known_error": "On oxides and halides with a U in our tests, it missed measured formation enthalpies by 0.03 eV per atom and volumes by 1% on average. Its competing phases and elements may have used any of our builds. Put on one zero, their energies agreed within 0.13 meV per atom in nine of ten, but about one magnetic run in fifty ended in another state."}, "notes": ["The hull is built from a list of measured and predicted phases of these elements, in the same method. Most of those were relaxed by a learned potential and then loosely by DFT, which in a few left the potential's cell as it was.", "The energies of the metals with a U, and of O₂, F₂ and Cl₂, each have a shift that is fitted to measured formation enthalpies.", "In our tests on fluorides of Cr and Co, the method favoured the metal's higher valence by about 0.2 eV per metal atom, which bears on the energy above the hull.", "The formation energy is relative to fcc Sr (ferromagnetic in r²SCAN, unlike the real metal; the moments lower that metal by about 8 meV per Sr atom), Co's fitted energy and F₂'s fitted energy.", "In our tests on five chlorides and bromides, the gap in r²SCAN with a U was up to 1.5 eV too narrow. We have tested no fluoride, whose gap may be several eV too narrow.", "r²SCAN+U can choose the wrong magnetic order, or give one to a crystal that really has none."], "caution": "Some of these results are doubtful; see the notes after them.", "values": {"formation_energy_eV_per_atom": -2.724, "energy_above_hull_meV_per_atom": 38, "band_gap_eV": 2.11, "gap_is_direct": false, "least_direct_gap_eV": 2.25, "density_g_per_cm3": 3.95, "volume_Å3_per_atom": 13.7, "magnetic_order": "ferromagnetic", "kind_of_order_is_decided_in_this_method": false, "net_moment_μB_per_formula_unit": 1.0, "dimensions_of_bonding": 3, "is_polar": false, "nearest_neighbours_Å": {"Co–F": 1.78, "Sr–F": 2.47}, "neighbours": {"Sr": "6 F at 2.47 Å [SrF₆ octahedron, angles 87 to 93°]", "Co": "6 F at 1.78 Å [CoF₆ octahedron]", "F": "1 Co at 1.78 Å and 1 Sr at 2.47 Å"}, "shortest_distances_of_other_pairs_Å": {"Sr–Co": 3.81}, "lowest_mixture_of_other_formulas": [{"formula": "SrCoF5", "space_group": "C2/c", "share_of_atoms": 0.875, "formation_energy_eV_per_atom": -3.055, "structure_is_by_analogy": true}, {"formula": "F2", "share_of_atoms": 0.125}], "energy_above_that_mixture_meV_per_atom": -51}, "structure": {"cell": {"a": 5.166, "c": 14.229}, "sites": [["Sr", "3a", 0, 0, 0], ["Co", "3b", 0, 0, 0.5], ["F", "18f", -0.0524, 0.2522, 0.5722]], "relaxed_in": "r²SCAN+U (U = 2.3 eV on Co)", "before_relaxation": {"source": "a guess, made by putting other elements into a structure that a learned potential had relaxed, and scaling its cell", "space_group": "R-3", "cell": {"a": 5.641, "c": 14.707}, "sites": [["Sr", "3a", 0, 0, 0], ["Co", "3b", 0, 0, 0.5], ["F", "18f", 0.0375, 0.2802, 0.5717]]}}, "notes_on_the_results": {"notes": ["DFT reaches this structure both by itself and after a learned potential has taken the relaxation's first steps. No distortion of lower symmetry was looked for, except any that an order of spins or orbitals brings, so the crystal may be unstable against one.", "Another state ties with parallel spins, which are shown by convention.", "The lowest orders that were compared lie within 1 meV per magnetic atom of each other, so in this method the crystal would order only below about 10 K, if at all, unless other pairs of spins couple more strongly.", "The crystal's relaxation moved far from the starting structure.", "Through its 6 F, Sr shares corners with 6 Co. Through its 6 F, Co shares corners with 6 Sr.", "The crystal lies 38 meV per atom above another structure of this formula, one built by analogy with a form of SrNiF₆, in space group R-3m. That structure has a formation energy of −2.762 eV per atom and 12.2 Å³ per atom, and is listed with 8 atoms in its primitive cell. On its own mesh of k-points, that structure's gap is 1.8 eV in r²SCAN+U (a full calculation may find another magnetic order, and a gap that differs by about 1 eV).", "The magnetic order is undecided, since the lowest states are too close to rank with confidence.", "The gap depends on the order: in r²SCAN+U and on the same k-points, another state, with opposed spins and no net moment, has a gap that is 0.15 eV wider.", "Occupations of the d shells' natural orbitals, out of 1 for each spin, with U = 2.3 eV on Co: Co, majority 1.00 × 2, 0.99, 0.45 × 2 and minority 1.00 × 2, 0.37 × 2, 0.19.", "The electrons with a U may settle in several states, and this is the lowest that a search found in this cell.", "The band gap is indirect, from the zone-boundary point k = (0.5, 0, 0.5) to Γ. Both edges of the gap belong to the minority spin. The least direct gap within one spin lies at the zone-boundary point k = (0.5, 0, 0.5). Here k is in the reciprocal axes of the conventional cell."]}, "run_times": {"relaxation_and_ground_state": ["The learned potential PET-OMat, first guess at the structure, which DFT may not use (8 atoms): 9 s on 4 vCPUs (AMD EPYC).", "r²SCAN+U single point, 15 runs: from 5 s (8 atoms, 98 k-points, light settings) to 13 s (8 atoms, 7×7×7 k-mesh, spin-polarised) on 4 vCPUs (AMD EPYC), summing to 2.1 min.", "r²SCAN+U single point, 10 runs (spin-polarised): from 6 s (16 atoms, 108 k-points, light settings) to 28 s (16 atoms, 256 k-points) on 16 vCPUs (AMD EPYC), summing to 1.8 min.", "r²SCAN+U relaxation, 4 runs (8 atoms, spin-polarised): from 10 s (4×4×4 k-mesh, 2 steps) to 19 s (50 k-points, 8 steps) on 4 vCPUs (AMD EPYC), summing to 63 s.", "r²SCAN+U relaxation, 2 runs (16 atoms, spin-polarised): 9 s (48 k-points, 2 steps) and 18 s (32 k-points, 8 steps) on 16 vCPUs (AMD EPYC).", "r²SCAN+U search for the lowest filling of the orbitals, 2 runs (8 atoms, 25 k-points, spin-polarised, light settings): 5 to 38 s each on 4 vCPUs (AMD EPYC).", "r²SCAN+U single point with band energies, 2 runs (8 atoms, 8×8×8 k-mesh, spin-polarised): 8 s (bands at 26 k-points) and 10 s (bands at 90 k-points) on 16 vCPUs (AMD EPYC).", "Together these used 57 vCPU-minutes."]}}